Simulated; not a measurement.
{"formula": "Cu2ZnGeS4", "space_group": "Pmn2_1", "property": "Seebeck coefficient against doping and temperature", "of": {"carriers": "electrons"}, "method": {"name": "Boltzmann equation at a constant relaxation time, on r²SCAN's bands with spin–orbit coupling", "program": "The DFT code and BoltzTraP2 26.3.1", "known_error": "In our tests on 18 doped crystals with gaps under 1 eV in r²SCAN, it missed 76 measured coefficients by 24 μV/K in the median, and nine in ten by under 100."}, "notes": ["BoltzTraP2 interpolated the bands from 121 k-points that symmetry leaves distinct, and misses further points near the edges by about 1 meV.", "Each mass is that of one parabolic band with as many electrons and the same conductivity or Seebeck coefficient. Those are of the electrons alone, and count the undoped crystal's own among them.", "The values without an axis are for grains of all orientations side by side.", "While one sign of carrier conducts, the coefficient depends on how the relaxation time changes with energy, and not on its length. The second set of values has scattering in proportion to the density of states, which in doped crystals missed measurements by more, nearly always falling short, and sometimes had the wrong sign.", "Doping only moves the Fermi level in the static crystal's bands, which is crude at 10²¹ per cm³. Phonon drag and polarons are left out, and whether the crystal can be so doped or so heated isn't calculated.", "The remaining notes are on the crystal's structure and ground state.", "A real form can lie above another if it is made at high pressure or temperature. DFT can also misrank two forms, as r²SCAN puts rutile above anatase, and hcp Co above bcc.", "r²SCAN puts Cu's and Ag's filled d levels too high, so such a compound's gap is typically 0.6 to 1.1 eV too narrow, and can close."], "caution": "Some of these results are doubtful; see the notes after them.", "structure": {"cell": {"a": 7.414, "b": 6.482, "c": 6.17}, "sites": [["Cu", "4b", 0.2492, 0.17, 0], ["Zn", "2a", 0, 0.3437, 0.4924], ["Ge", "2a", 0, 0.6672, 0.9924], ["S", "2a", 0, 0.341, 0.8723], ["S", "2a", 0, 0.678, 0.3571], ["S", "4b", 0.2441, 0.8379, 0.8686]], "relaxed_in": "r²SCAN", "starting_structure": "a calculated one from the Materials Project"}, "values": {"net_doping_per_cm3": [1e+18, 1e+19, 1e+20, 1e+21], "seebeck_coefficient_microvolt_per_K": {"300 K": [-290, -120, -59, -46], "600 K": [-401, -219, -124, -81], "900 K": [-492, -326, -191, -107]}, "seebeck_coefficient_with_scattering_by_density_of_states_microvolt_per_K": {"300 K": [-234, -73, 36, 6], "600 K": [-323, -138, 5, 40], "900 K": [-392, -205, -41, 49]}, "seebeck_coefficient_by_axis_microvolt_per_K": {"a": {"300 K": [-292, -123, -71, -58], "600 K": [-413, -233, -151, -102], "900 K": [-517, -358, -227, -130]}, "b": {"300 K": [-288, -118, -49, -18], "600 K": [-392, -208, -97, -40], "900 K": [-470, -295, -150, -60]}, "c": {"300 K": [-289, -118, -53, -35], "600 K": [-395, -212, -108, -56], "900 K": [-477, -305, -165, -76]}}, "conductivity_over_relaxation_time_1e18_per_ohm_m_s": {"300 K": [0.13, 1.2, 7.7, 34], "600 K": [0.11, 0.99, 6.6, 31], "900 K": [0.078, 0.7, 5.3, 28]}, "conductivity_over_relaxation_time_by_axis_1e18_per_ohm_m_s": {"a": {"300 K": [0.14, 1.3, 9.7, 60], "600 K": [0.12, 1.2, 8.8, 57], "900 K": [0.099, 0.9, 7.5, 52]}, "b": {"300 K": [0.11, 0.99, 6.0, 16], "600 K": [0.088, 0.81, 4.9, 14], "900 K": [0.059, 0.53, 3.6, 12]}, "c": {"300 K": [0.13, 1.2, 7.6, 26], "600 K": [0.11, 1.0, 6.3, 23], "900 K": [0.075, 0.68, 4.7, 20]}}, "undoped_seebeck_coefficient_microvolt_per_K": {"600 K": -505, "900 K": -330}, "undoped_seebeck_coefficient_with_scattering_by_density_of_states_microvolt_per_K": {"600 K": -754, "900 K": -501}, "undoped_seebeck_coefficient_by_axis_microvolt_per_K": {"a": {"600 K": -343, "900 K": -269}, "b": {"600 K": -642, "900 K": -398}, "c": {"600 K": -613, "900 K": -369}}, "undoped_conductivity_over_relaxation_time_1e18_per_ohm_m_s": {"600 K": 0.00062, "900 K": 0.021}, "undoped_conductivity_over_relaxation_time_by_axis_1e18_per_ohm_m_s": {"a": {"600 K": 0.0008, "900 K": 0.029}, "b": {"600 K": 0.00047, "900 K": 0.015}, "c": {"600 K": 0.0006, "900 K": 0.019}}, "undoped_carriers_of_each_sign_per_cm3": {"600 K": 4800000000000000.0, "900 K": 2.2e+17}, "fermi_level_above_the_conduction_band_bottom_eV": {"300 K": [-0.02, 0.07, 0.27, 0.46], "600 K": [-0.11, 0.03, 0.22, 0.44], "900 K": [-0.24, -0.06, 0.15, 0.4]}, "conductivity_mass_in_electron_masses": {"300 K": [0.22, 0.24, 0.36, 0.83], "600 K": [0.27, 0.28, 0.42, 0.9], "900 K": [0.38, 0.4, 0.54, 1.0]}, "seebeck_mass_in_electron_masses": {"300 K": [0.2, 0.21, 0.43, 1.5], "600 K": [0.24, 0.26, 0.51, 1.4], "900 K": [0.39, 0.42, 0.64, 1.3]}, "highest_power_factor_over_relaxation_time_1e10_W_per_m_K2_s": {"300 K": 7.6, "600 K": 21, "900 K": 33}, "doping_at_that_power_factor_per_cm3": {"300 K": 7e+20, "600 K": 8e+20, "900 K": 8e+20}, "seebeck_coefficient_at_that_power_factor_microvolt_per_K": {"300 K": -52, "600 K": -90, "900 K": -119}, "with_a_coefficient_of_at_least_100_microvolt_per_K": {"highest_power_factor_over_relaxation_time_1e10_W_per_m_K2_s": {"300 K": 1.7, "600 K": 20}, "doping_at_that_power_factor_per_cm3": {"300 K": 8e+18, "600 K": 5e+20}, "seebeck_coefficient_at_that_power_factor_microvolt_per_K": {"300 K": -134, "600 K": -100}}, "gap_of_these_bands_eV": 0.9}, "ground_state": {"method": "r²SCAN", "program": "dft", "energy_above_hull_meV_per_atom": 6, "magnetic_order": "none"}, "notes_on_the_results": {"notes": ["The undoped crystal's own electrons and holes change the coefficient by 10 μV/K or more up to 10¹⁸ per cm³ at 900 K, and the second set's often at heavier doping and lower temperature too. Those values hang on the gap, and on giving electrons and holes the same relaxation time. r²SCAN usually makes a gap too narrow. HSE06 gives these bands a gap of 1.77 eV.", "The bands have a gap of 0.90 eV, against a gap of 0.91 eV without spin–orbit coupling.", "Within 0.3 eV of their bottom, the conduction bands have minima at Γ (one valley) and at a point near k = (0, 0, 0.37) (2 valleys, 0.27 eV higher). Here k is in the reciprocal axes of the conventional cell. Valleys with a barrier of under 15 meV between them count as one.", "The undoped values hang on the gap, and the coefficient above all on the assumption that electrons and holes have the same relaxation time. At 600 K they hold only for a perfect crystal, since a real one's defects can outnumber so few carriers. At 300 K the gap is too wide for the sums to give them.", "The highest power factor is sought among the dopings of 10¹⁷ to 10²¹ per cm³ that give the coefficient the carriers' own sign, and leave the Fermi level within 0.5 eV of the gap. At 300 and 600 K its coefficient is under 100 μV/K in size, so the carriers' own conduction of heat would leave a poor thermoelectric.", "The remaining notes are on the crystal's structure and ground state.", "The crystal lies 6 meV per atom above another structure of this formula, one from our own calculations in space group I-4."]}, "run_times": {"this_property": ["r²SCAN+SOC single point with band energies, 3 runs (16 atoms, 72 k-points): from 47 s (bands at 36 k-points) to 79 s (bands at 80 k-points) on 16 vCPUs (AMD EPYC), summing to 3.0 min.", "BoltzTraP2, band interpolation and Boltzmann transport (16 atoms, 20 bands, 121 irreducible k-points): 5 s on 4 vCPUs (AMD EPYC).", "BoltzTraP2, band interpolation and search for valleys (16 atoms, 20 bands, 121 irreducible k-points): 3 s on 4 vCPUs (AMD EPYC).", "Together these used 48 vCPU-minutes."]}}